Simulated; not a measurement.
{"material": "amorphous Sn₂₉Al₂₅In₂₄Ga₂₂ oxide", "nominal_atomic_percent": {"Al": 9.45, "Ga": 8.32, "In": 9.07, "O": 62.19, "Sn": 10.96}, "how_its_cells_were_made": "The learned potential PET-MAD-S 1.6 cooled 6 melts of about 100 atoms (starting temperature 3700 to 4300 K) at 82 to 95 K/ps, with its pressure corrected to DFT's, to 45% of their starting temperature, and then to 300 K in a few ps. VASP, in r²SCAN+rVV10 without spin, then relaxed each glass's atoms and volume at 0 K. Springs kept the hot anions from pairing. So fast a quench leaves more disorder than a real glass has, and the composition may really crystallise or unmix.", "cells": 6, "density": {"method": "The volume that VASP's r²SCAN+rVV10 gave after the learned potential's quench.", "known_error": "It was 4% from the measured density (root mean square) in 45 oxide glasses and dense films.", "g_per_cm3": 5.77}, "thermal_conductivity": {"method": "Calculated by the harmonic theory of Allen and Feldman, in r²SCAN+rVV10 without spin, by our plane-wave PAW DFT code. That relaxed each cell's atoms again at its volume, to 0.003 eV/Å, and found its force constants by perturbation theory, at 500 eV and Γ. They were interpolated to 4×4×4 wavevectors, with the long-ranged forces of the Born charges. A mode's diffusivity sums its couplings to the others by the heat flux, and we gave that sum's delta function a Gaussian's standard deviation of 1.2 meV, which is four spacings of the lower half of the modes. The modes have Bose–Einstein statistics, and the structure is frozen at every temperature. Anharmonicity, the long free paths of sound waves, any electrons' heat and a film's interfaces are left out.", "known_error": "It usually reads low, and it failed its check on films. For about 55 bulk oxide glasses at room temperature, it gave a median 0.8 of the measured value, and 0.65 to 1.1 for eight in ten. About a quarter of those were measured as diffusivities, which we multiplied by our own heat capacities. For 19 oxide and nitride films the median was 0.8 too, but that range was 0.5 to 1.6, and it predicted the changes between one laboratory's films no better than assuming none. In–Zn and In–Ga–Zn oxides read 0.45 to 0.75, and no oxide of Hf or Zr could be checked. Other temperatures are nearly unchecked, and the cold values can be much lower still, as Si₃N₄'s was at 100 K.", "numerical_tests": "In tests on three to fourteen oxide cells each, other k-points, a higher cutoff or HSE06 moved the value at 300 K by under 2%. Twice the atoms moved Al₂O₃'s by 2%, and SiO₂'s by −1 ± 8%. VASP's force constants, with our own sum, agreed within 3% in two cells.", "cautions": ["Some of these results are doubtful; see the notes after them."], "at_300_k_w_per_m_k": 0.841, "its_standard_error_over_the_cells": 0.01, "by_cell_at_300_k_w_per_m_k": {"1": 0.862, "2": 0.869, "3": 0.86, "4": 0.812, "5": 0.842, "6": 0.802}, "thermal_diffusivity_at_300_k_mm2_per_s": 0.333, "by_temperature_w_per_m_k": {"100 K": 0.426, "150 K": 0.586, "200 K": 0.701, "250 K": 0.783, "300 K": 0.841, "400 K": 0.914, "500 K": 0.954, "600 K": 0.979}, "notes_on_the_results": {"cautions": ["In cell 1, some interpolated modes away from Γ are imaginary, and are left out.", "In cell 1, halving or doubling the Gaussian changes the value at 100 K by 13%."]}}, "minimum_thermal_conductivity": {"method": "Cahill and Pohl's formula, for comparison, with the speeds of sound from Voigt's averages of VASP's r²SCAN+rVV10 elastic constants. For those a learned potential proposed how the ions follow a strain.", "known_error": "For about 75 oxides and nitrides, the value at 300 K was a median 1.0 times the measured one, and 0.7 to 1.6 for eight in ten. Such cells' Young's moduli average about a fifth under the measured ones, so the speeds are probably a tenth low.", "longitudinal_and_transverse_speeds_km_per_s": [5.85, 3.0], "at_300_k_w_per_m_k": 1.1, "at_high_temperature_w_per_m_k": 1.3}, "thermodynamics": {"method": "Our harmonic sums over the same r²SCAN+rVV10 modes of our DFT code, at constant volume.", "known_error": "They weren't checked against measurements. They leave out anharmonicity, expansion, the glass transition and the configurational entropy.", "heat_capacity_j_per_g_k": {"100 K": 0.171, "150 K": 0.263, "200 K": 0.338, "250 K": 0.395, "300 K": 0.437, "400 K": 0.493, "500 K": 0.525, "600 K": 0.545}, "vibrational_entropy_at_300_k_j_per_k_and_mole_of_atoms": 18.4, "zero_point_energy_mev_per_atom": 72.7}, "vibrations": {"method": "Our sums over the same harmonic r²SCAN+rVV10 modes and Allen–Feldman diffusivities of our DFT code, with the cells pooled. A participation ratio is 1 where all atoms share a mode's energy equally.", "known_error": "They weren't checked against measurements. In four cells of various glasses, VASP's wavenumbers agreed within about 5 cm⁻¹ (root mean square). So small a cell describes the lowest band poorly, and overstates a localised mode's participation ratio.", "columns": ["per cent of the modes", "their mean diffusivity in mm²/s", "per cent of the conductivity at 300 K", "their mean participation ratio at Γ", "per cent of the infrared intensity at Γ, by the Born charges of every cell"], "by_wavenumber_per_cm": {"0 to 50": [1.1, 1.182, 5.1, 0.13, 0.2], "50 to 100": [6.2, 0.546, 13.6, 0.24, 0.7], "100 to 150": [9.2, 0.434, 15.8, 0.27, 1.7], "150 to 200": [8.8, 0.392, 13.3, 0.36, 3.4], "200 to 250": [8.6, 0.345, 11.0, 0.4, 5.9], "250 to 300": [7.8, 0.304, 8.4, 0.4, 7.1], "300 to 350": [6.6, 0.263, 5.9, 0.38, 6.6], "350 to 400": [6.5, 0.256, 5.2, 0.35, 7.3], "400 to 450": [6.5, 0.254, 4.8, 0.32, 8.7], "450 to 500": [6.1, 0.251, 4.1, 0.31, 10.1], "500 to 550": [5.9, 0.241, 3.5, 0.29, 9.9], "550 to 600": [5.6, 0.236, 3.0, 0.26, 10.2], "600 to 650": [5.2, 0.212, 2.3, 0.24, 8.3], "650 to 700": [4.6, 0.202, 1.7, 0.22, 5.9], "700 to 750": [4.4, 0.171, 1.2, 0.17, 5.1], "750 to 800": [3.3, 0.129, 0.6, 0.11, 3.9], "800 to 850": [2.1, 0.109, 0.3, 0.07, 2.8], "850 to 900": [1.2, 0.067, 0.1, 0.04, 1.6], "900 to 950": [0.3, 0.045, 0.0, 0.03, 0.6]}}, "dielectric_response": {"method": "Perturbation theory in r²SCAN+rVV10 by our DFT code, on a shifted 2×2×2 mesh, with the ions' part from the harmonic modes at Γ. One soft mode can dominate that part in a cell, so these are medians over every cell.", "known_error": "These weren't themselves checked against measurements. In 356 oxide cells both constants were a median 2% above those of a method in VASP, whose static constant erred by about 25% against measured oxides. That one was 1.6 to 1.8 times too high for five of nine films with much La or Zr, and only 0.4 to 0.6 of the four highest measured constants, those of Nb₂O₅, SrTa₂O₆, LaLuO₃ and a bismuth borate.", "electronic_dielectric_constant": 3.88, "static_dielectric_constant": 13.6, "mean_born_charges_e": {"Al": 2.9, "Ga": 3.03, "In": 3.3, "O": -2.03, "Sn": 3.99}}, "run_times": ["r²SCAN+rVV10 relaxation, perturbation theory with a field and Allen–Feldman sums in our DFT code, 6 runs (98 to 103 atoms): 478 to 598 s each on 16 vCPUs (AMD EPYC)."]}